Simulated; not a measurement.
{"formula": "NaCaB5O6(OH)6·5H2O", "space_group": "P-1", "property": "the elastic constants, and the bulk, shear and Young's moduli, in a hybrid", "method": {"name": "small strains in a hybrid, starting from the crystal as relaxed in PBE0", "program": "dft", "run_in": "PBE0", "as_run": ["The DFT code strained the relaxed crystal in PBE0. Its stresses are corrected for a coarse k-mesh by runs of r²SCAN."], "by_quantity": ["bulk modulus: PBE0, Hill's mean"], "in_general": "The crystal is strained slightly along each independent direction, in the hybrid that relaxed it and its own magnetic order. Each cell's atoms are relaxed on a coarse k-mesh, and r²SCAN's change of stress on a fine one corrects for that, except in a magnetic or correlated insulator, or where a strain nearly closes r²SCAN's gap. The moduli are Hill's means at 0 K. The DFT code relaxes the crystal and each strained cell's atoms, and gives the stresses. Our own scripts combine them and fit the constants."}, "notes": ["The DFT code strained the relaxed crystal in PBE0. Its stresses are corrected for a coarse k-mesh by runs of r²SCAN."], "values": {"bulk_modulus_in_GPa": 33, "shear_modulus_in_GPa": 18, "Young's_modulus_in_GPa": 45}, "structure": {"cell": {"a": 6.663, "b": 8.83, "c": 12.866, "alpha": 105.01, "beta": 90.3, "gamma": 109.5}, "sites": [["Na", "2i", 0.2441, 0.4717, 0.0011], ["Ca", "2i", 0.305, 0.1407, 0.5247], ["H", "2i", 0.0298, 0.7876, 0.5511], ["H", "2i", 0.0909, 0.5766, 0.8395], ["H", "2i", 0.0762, 0.0797, 0.7076], ["H", "2i", 0.1014, 0.0979, 0.9196], ["H", "2i", 0.1261, 0.1472, 0.1116], ["H", "2i", 0.1155, 0.3911, 0.3219], ["H", "2i", 0.1394, 0.8205, 0.817], ["H", "2i", 0.1893, 0.4277, 0.6302], ["H", "2i", 0.3032, 0.0714, 0.7272], ["H", "2i", 0.3374, 0.189, 0.9717], ["H", "2i", 0.283, 0.5832, 0.4746], ["H", "2i", 0.3227, 0.8003, 0.0904], ["H", "2i", 0.3287, 0.7926, 0.9655], ["H", "2i", 0.4326, 0.5308, 0.6415], ["H", "2i", 0.3999, 0.3625, 0.8032], ["H", "2i", 0.4949, 0.4454, 0.1789], ["B", "2i", 0.1001, 0.6544, 0.2289], ["B", "2i", 0.2151, 0.7673, 0.4254], ["B", "2i", 0.2123, 0.1883, 0.2741], ["B", "2i", 0.329, 0.9511, 0.2988], ["B", "2i", 0.4305, 0.8239, 0.7707], ["O", "2i", 0.002, 0.478, 0.8603], ["O", "2i", 0.0607, 0.1157, 0.174], ["O", "2i", 0.0722, 0.841, 0.4934], ["O", "2i", 0.0866, 0.6318, 0.3299], ["O", "2i", 0.1541, 0.3146, 0.3521], ["O", "2i", 0.1905, 0.1873, 0.9801], ["O", "2i", 0.2094, 0.802, 0.2097], ["O", "2i", 0.2076, 0.0631, 0.329], ["O", "2i", 0.2287, 0.1419, 0.7092], ["O", "2i", 0.2455, 0.7629, 0.8179], ["O", "2i", 0.3238, 0.4276, 0.6014], ["O", "2i", 0.3321, 0.7027, 0.4885], ["O", "2i", 0.3745, 0.9016, 0.3931], ["O", "2i", 0.3888, 0.7669, 0.0244], ["O", "2i", 0.4314, 0.2622, 0.2407], ["O", "2i", 0.4686, 0.9666, 0.7415], ["O", "2i", 0.4812, 0.4662, 0.8566]], "relaxed_in": "PBE0", "starting_structure": "a measured one from the Crystallography Open Database"}, "notes_on_the_results": {"notes": ["Elastic constants in GPa (atoms relaxed under strains of about 1%, x along a and y in the plane of a and b): C₁₁ = 72.9, C₁₂ = 14.4, C₁₃ = 14.8, C₂₂ = 69.7, C₂₃ = 20.8, C₃₃ = 61.9, C₄₄ = 16.8, C₅₅ = 14.6, C₆₆ = 12.4, C₁₄ = 2.1, C₁₅ = −0.5, C₁₆ = 3.3, C₂₄ = −4.2, C₂₅ = 1.2, C₂₆ = 8.0, C₃₄ = 0.6, C₃₅ = −1.3, C₃₆ = 4.1, C₄₅ = 3.3, C₄₆ = 1.1, C₅₆ = −1.0.", "A polycrystal, by Hill's mean: bulk modulus 32.7 GPa, shear modulus 17.6 GPa, Young's modulus 44.7 GPa, Poisson's ratio 0.27.", "Held at PBE0's lattice and not its own, and with its atoms relaxed, r²SCAN gives a bulk modulus of 32.7 GPa and a shear modulus of 17.0 GPa."]}, "run_times": {"this_calculation": ["r²SCAN relaxation in a fixed cell for the elastic constants, 13 runs (80 atoms, 30 k-points): from 46 s (7 steps) to 2.0 min (8 steps) on 16 vCPUs, summing to 14 min.", "PBE0 relaxation in a fixed cell for the elastic constants, 12 runs (80 atoms, 4 k-points): from 25 s (4 steps) to 57 s (6 steps) on 16 vCPUs, summing to 8.4 min.", "r²SCAN single point for the elastic constants, 12 runs (80 atoms, 4 k-points): 14 to 15 s each on 4 vCPUs (AMD EPYC), summing to 3.0 min.", "r²SCAN single point for the elastic constants, 12 runs (80 atoms, 30 k-points): 11 to 36 s each on 16 vCPUs, summing to 3.5 min.", "Together these used 7.2 vCPU-hours."]}}